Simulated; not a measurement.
{"formula": "ZrRuRhIn", "space_group": "F-43m", "property": "band gap", "method": {"name": "HSE06, without phonons or spin–orbit coupling, but for the values that name the coupling", "program": "dft", "known_error": "In our tests HSE06 closed several narrow gaps, of up to 0.3 eV, and an optical one of 0.75 eV. A zero can also be false where the real crystal has a lower symmetry."}, "notes": ["The change that spin–orbit coupling makes to the gap is from HSE06 made self-consistent with it."], "values": {"band_gap_eV": 0.0, "band_gap_with_spin_orbit_eV": 0.0}, "structure": {"cell": {"a": 6.449}, "sites": [["Zr", "4a", 0, 0, 0], ["Ru", "4c", 0.25, 0.25, 0.25], ["Rh", "4d", 0.75, 0.75, 0.75], ["In", "4b", 0.5, 0.5, 0.5]], "relaxed_in": "r²SCAN", "starting_structure": "a calculated one from the Alexandria database"}, "ground_state": {"method": "r²SCAN", "program": "dft", "energy_above_hull_meV_per_atom": 0, "band_gap_eV": 0.0, "magnetic_order": "none"}, "notes_on_the_results": {"notes": ["The valence and conduction bands overlap, by at least 0.38 eV.", "With the coupling, the valence and conduction bands overlap, by at least 0.36 eV."]}, "run_times": {"this_property": ["HSE06 single point with band energies (4 atoms, 6×6×6 k-mesh, bands at 3 k-points): 11 s on 16 vCPUs (AMD EPYC).", "r²SCAN+SOC single point with band energies (4 atoms, 432 k-points, with a search for the band edges over many further k-points): 14 s on 4 vCPUs (AMD EPYC).", "HSE06+SOC single point with band energies (4 atoms, 6×6×6 k-mesh, bands at 3 k-points): 89 s on 16 vCPUs (AMD EPYC).", "Together these used 28 vCPU-minutes."]}}